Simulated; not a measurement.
{"formula": "SrRuIrP2", "space_group": "I-4m2", "property": "electric field gradients and quadrupole couplings", "method": {"name": "r²SCAN", "program": "dft", "known_error": "These runs use's own PAW data, which differ from the ground state's."}, "notes": ["The gradients are for atoms at rest. Vzz is the tensor's principal value of largest size. A coupling is the size of eQVzz/h, for the isotope's tabulated quadrupole moment Q (Stone, IAEA, INDC(NDS)-0833, 2021).", "Spin–orbit coupling is left out, which can move the gradients at and beside Ir. In our tests it moved some heavy elements' by next to nothing, and Bi's in Bi₂Se₃ by over half."], "caution": "Some of these results are doubtful; see the notes after them.", "values": {"sites": {"Sr": {"Vzz_1e21_V_per_m2": -3.23, "asymmetry": 0.0, "isotope": "87Sr", "quadrupole_coupling_size_MHz": 23.9, "highest_NQR_line_MHz": 3.98}, "Ru": {"Vzz_1e21_V_per_m2": 1.71, "asymmetry": 0.0, "isotope": "101Ru", "quadrupole_coupling_size_MHz": 19.0, "highest_NQR_line_MHz": 5.7}, "Ir": {"Vzz_1e21_V_per_m2": 14.9, "asymmetry": 0.0, "Vzz_axis": "along c", "isotope": "191Ir", "quadrupole_coupling_size_MHz": 294, "highest_NQR_line_MHz": 147}, "P": {"Vzz_1e21_V_per_m2": -2.57, "asymmetry": 0.93}}}, "structure": {"cell": {"a": 3.987, "c": 11.756}, "sites": [["Sr", "2a", 0, 0, 0], ["Ru", "2c", 0, 0.5, 0.25], ["Ir", "2d", 0, 0.5, 0.75], ["P", "4e", 0, 0, 0.3528]], "relaxed_in": "r²SCAN", "starting_structure": "a calculated one from the Alexandria database"}, "ground_state": {"method": "r²SCAN", "program": "dft", "energy_above_hull_meV_per_atom": 17, "magnetic_order": "none"}, "notes_on_the_results": {"notes": ["By Löwdin's projections in the DFT code, Ir's d orbitals hold 8.07 electrons, and dxy + dx²−y² − (dxz + dyz)/2 − dz² is −0.20, with z along the axis of Vzz. These counts move charge from anions to cations, so they compare only between sites with like neighbours, and to about 0.03 electron. A positive imbalance makes Vzz more positive, but uneven p orbitals, which aren't counted, often outweigh it.", "The gradient at Ir is less sure than the known error says.", "At Sr, Ru and P, a coarser mesh of k-points may change the gradient by up to a quarter, or by 0.04 × 10²¹ V/m² where it is small.", "Where the asymmetry is near 1, Vzz's sign and axis say little."]}, "run_times": {"this_property": ["r²SCAN single point with electric field gradients (5 atoms, 4,608 k-points): 58 s on 4 vCPUs (Intel Xeon).", "r²SCAN single point with electric field gradients on a coarser k-mesh as a check (5 atoms, 2,048 k-points): 33 s on 4 vCPUs (Intel Xeon).", "r²SCAN single point (5 atoms, 972 k-points): 16 s on 4 vCPUs (AMD EPYC).", "Together these used 7.1 vCPU-minutes."]}}